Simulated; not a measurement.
{"series": "H in the O vacancy → the vacancy + H on a nearby anion, in a cell of charge +1, at the vacancy that O98 leaves in a stack of orthorhombic HfO₂(100) on amorphous SiO₂, and in stacks of the same bonding, by the share of Zr among Hf and Zr", "what_changes": "the share of Zr among Hf and Zr", "about": "These values are gathered from the members' own records, and the series may have further members that aren't given here. A pair of members is compared in the methods that have both. The methods disagree on it if two put it in opposite orders, each by more than any stated margin, and it's otherwise too close to tell if one is within that margin. Signs are counted likewise. A percentage is null where the mean size is within the margin. Agreement between methods doesn't show that they're right.", "quantities": [{"quantity": "the barrier from the start, in eV", "methods_and_checks": ["Plane-wave PAW DFT, with waves that fade out about a cutoff of 510 eV and end at 561, the one k-point (¼, ¼, ¼) and 0.01 eV of Gaussian smearing. A learned potential proposed each route, and r²SCAN and HSE06 each relaxed its ends and its elastic band, unless a member's note says otherwise. The other hybrids are single points on HSE06's path, and the other functionals on r²SCAN's. Each member has its own lowest route, so the partner atoms can differ, as well as what the series changes. A route has a start and an end. Each is this route's own local minimum, with the reactants or the products side by side, and their lowest form can lie well under it. Against 10 measured activation energies of H₂'s reaction with dangling bonds and of the H's loss, with zero-point terms, HSE06 was 0.35 eV off on average (16% of their size). That missed our marks, but beat predicting no change between like cases. The others' mean misses were: HISS 0.36 eV (17%), r²SCAN 0.39 eV (18%). At the Si and Ge of a channel, its barriers counted from H₂ in the gas were on average 0.33 eV too low (21%), and its energies to free an H atom 0.48 eV too high (18%). Some of the measured barriers count from H₂ dissolved in the oxide, which could move that first error by 0.1 eV (6%) either way. Those are all in Si, SiGe, SiC or SiO₂, and no other material's, passivant's or step's energy was checked."], "members": [{"member": "0%: a vacancy of O, with orthorhombic HfO₂", "HSE06": 2.93, "HISS": 3.1, "r²SCAN": 3.05}, {"member": "50%: a vacancy of O, with orthorhombic Hf₀.₅Zr₀.₅O₂", "HSE06": 2.93, "HISS": 3.1, "r²SCAN": 3.03}], "agreement": {"margin": 0.05, "all methods": {"on_each_member's_sign": {"agree": 2, "disagree": 0}, "on_each_pair's_order": {"agree": 0, "disagree": 0, "too_close_to_tell": 1}}, "HISS against HSE06": {"on_each_member's_sign": {"agree": 2, "disagree": 0}, "on_each_pair's_order": {"agree": 0, "disagree": 0, "too_close_to_tell": 1}, "mean_difference": 0.17, "mean_absolute_difference_as_percent_of_the_mean_size": 5.8, "mean_absolute_difference_in_changes_between_members_as_percent_of_their_mean_size": null}, "r²SCAN against HSE06": {"on_each_member's_sign": {"agree": 2, "disagree": 0}, "on_each_pair's_order": {"agree": 0, "disagree": 0, "too_close_to_tell": 1}, "mean_difference": 0.11, "mean_absolute_difference_as_percent_of_the_mean_size": 3.8, "mean_absolute_difference_in_changes_between_members_as_percent_of_their_mean_size": null}}}, {"quantity": "the reverse barrier, in eV", "methods_and_checks": ["Plane-wave PAW DFT, with waves that fade out about a cutoff of 510 eV and end at 561, the one k-point (¼, ¼, ¼) and 0.01 eV of Gaussian smearing. A learned potential proposed each route, and r²SCAN and HSE06 each relaxed its ends and its elastic band, unless a member's note says otherwise. The other hybrids are single points on HSE06's path, and the other functionals on r²SCAN's. Each member has its own lowest route, so the partner atoms can differ, as well as what the series changes. A route has a start and an end. Each is this route's own local minimum, with the reactants or the products side by side, and their lowest form can lie well under it. Against 10 measured activation energies of H₂'s reaction with dangling bonds and of the H's loss, with zero-point terms, HSE06 was 0.35 eV off on average (16% of their size). That missed our marks, but beat predicting no change between like cases. The others' mean misses were: HISS 0.36 eV (17%), r²SCAN 0.39 eV (18%). At the Si and Ge of a channel, its barriers counted from H₂ in the gas were on average 0.33 eV too low (21%), and its energies to free an H atom 0.48 eV too high (18%). Some of the measured barriers count from H₂ dissolved in the oxide, which could move that first error by 0.1 eV (6%) either way. Those are all in Si, SiGe, SiC or SiO₂, and no other material's, passivant's or step's energy was checked."], "members": [{"member": "0%: a vacancy of O, with orthorhombic HfO₂", "HSE06": 1.15, "HISS": 1.23, "r²SCAN": 1.09}, {"member": "50%: a vacancy of O, with orthorhombic Hf₀.₅Zr₀.₅O₂", "HSE06": 1.14, "HISS": 1.23, "r²SCAN": 1.1}], "agreement": {"margin": 0.05, "all methods": {"on_each_member's_sign": {"agree": 2, "disagree": 0}, "on_each_pair's_order": {"agree": 0, "disagree": 0, "too_close_to_tell": 1}}, "HISS against HSE06": {"on_each_member's_sign": {"agree": 2, "disagree": 0}, "on_each_pair's_order": {"agree": 0, "disagree": 0, "too_close_to_tell": 1}, "mean_difference": 0.085, "mean_absolute_difference_as_percent_of_the_mean_size": 7.4, "mean_absolute_difference_in_changes_between_members_as_percent_of_their_mean_size": null}, "r²SCAN against HSE06": {"on_each_member's_sign": {"agree": 2, "disagree": 0}, "on_each_pair's_order": {"agree": 0, "disagree": 0, "too_close_to_tell": 1}, "mean_difference": -0.05, "mean_absolute_difference_as_percent_of_the_mean_size": 4.4, "mean_absolute_difference_in_changes_between_members_as_percent_of_their_mean_size": null}}}, {"quantity": "the reaction energy, in eV", "methods_and_checks": ["Plane-wave PAW DFT, with waves that fade out about a cutoff of 510 eV and end at 561, the one k-point (¼, ¼, ¼) and 0.01 eV of Gaussian smearing. A learned potential proposed each route, and r²SCAN and HSE06 each relaxed its ends and its elastic band, unless a member's note says otherwise. The other hybrids are single points on HSE06's path, and the other functionals on r²SCAN's. Each member has its own lowest route, so the partner atoms can differ, as well as what the series changes. A route has a start and an end. Each is this route's own local minimum, with the reactants or the products side by side, and their lowest form can lie well under it. Against 10 measured activation energies of H₂'s reaction with dangling bonds and of the H's loss, with zero-point terms, HSE06 was 0.35 eV off on average (16% of their size). That missed our marks, but beat predicting no change between like cases. The others' mean misses were: HISS 0.36 eV (17%), r²SCAN 0.39 eV (18%). At the Si and Ge of a channel, its barriers counted from H₂ in the gas were on average 0.33 eV too low (21%), and its energies to free an H atom 0.48 eV too high (18%). Some of the measured barriers count from H₂ dissolved in the oxide, which could move that first error by 0.1 eV (6%) either way. Those are all in Si, SiGe, SiC or SiO₂, and no other material's, passivant's or step's energy was checked."], "members": [{"member": "0%: a vacancy of O, with orthorhombic HfO₂", "HSE06": 1.78, "HISS": 1.87, "r²SCAN": 1.96}, {"member": "50%: a vacancy of O, with orthorhombic Hf₀.₅Zr₀.₅O₂", "HSE06": 1.78, "HISS": 1.87, "r²SCAN": 1.94}], "agreement": {"margin": 0.05, "all methods": {"on_each_member's_sign": {"agree": 2, "disagree": 0}, "on_each_pair's_order": {"agree": 0, "disagree": 0, "too_close_to_tell": 1}}, "HISS against HSE06": {"on_each_member's_sign": {"agree": 2, "disagree": 0}, "on_each_pair's_order": {"agree": 0, "disagree": 0, "too_close_to_tell": 1}, "mean_difference": 0.09, "mean_absolute_difference_as_percent_of_the_mean_size": 5.1, "mean_absolute_difference_in_changes_between_members_as_percent_of_their_mean_size": null}, "r²SCAN against HSE06": {"on_each_member's_sign": {"agree": 2, "disagree": 0}, "on_each_pair's_order": {"agree": 0, "disagree": 0, "too_close_to_tell": 1}, "mean_difference": 0.17, "mean_absolute_difference_as_percent_of_the_mean_size": 9.6, "mean_absolute_difference_in_changes_between_members_as_percent_of_their_mean_size": null}}}]}